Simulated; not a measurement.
{"formula": "La3SnC", "space_group": "P-1", "property": "orbital make-up of the electronic states", "method": {"name": "r²SCAN, with Löwdin's projections of the states", "program": "our DFT code", "known_error": "In our tests on 61 crystals, our DFT code and VASP agreed within 0.05 eV on a centre and 1 point on a share nine times in ten, but another choice of orbitals often changes a share by 10 to 60% of itself, and typically moves a centre by 0.1 eV, or by 0.3 for an early metal's d and 0.7 for a metal's p."}, "notes": ["Our DFT code projects the states on free atoms' orbitals, made orthogonal by Löwdin's method, and our own script averages over energy, so counts and shares are approximate.", "A shell's centre is the mean energy of the middle 80% of its filled states, over all its element's atoms, and its marks are the means around their 10% and 90% points. Its count includes its share of the bonds, so a formally empty shell has one too.", "Energies are from the Fermi level, and states are counted down to −12 eV, or −17 for La 5d, Sn 5s, Sn 5p and C 2p. A shell may have gaps between its marks, so its centre is a mean and needn't be a level. Weight in a distant band can pull a mark far out, and the centre too.", "Densities of states are of both spins, and are converged to about 5%, except beside narrow peaks and in dips. Those at the Fermi level are averaged over about 0.1 eV, so beside a steep edge they take in its tail.", "The rest of the states lies in shells that aren't named, such as most elements' outer s, or in no orbital, as between the atoms. Most metals' empty p shells aren't projected on, so their neighbours' counts and shares take in part of that weight.", "The d shell of La is wide enough to take in part of the neighbours' states, so its weight in the filled states and at the Fermi level can be too high.", "The f shell of La is empty in the free atom, so its count is mixed in from other states, and its weight in the filled states and at the Fermi level depends much on the projection.", "These states are calculated without spin–orbit coupling, which would split Sn 5p."], "values": {"filled_shells": {"La 5d": {"electrons_per_atom": 2.1, "centre_eV": -1.77, "lower_mark_eV": -5.7, "upper_mark_eV": -0.3}, "La 4f": {"electrons_per_atom": 0.2, "centre_eV": -1.41, "lower_mark_eV": -4.9, "upper_mark_eV": -0.2}, "Sn 5s": {"electrons_per_atom": 1.4, "centre_eV": -6.91, "lower_mark_eV": -7.2, "upper_mark_eV": -6.3}, "Sn 5p": {"electrons_per_atom": 3.0, "centre_eV": -1.59, "lower_mark_eV": -2.3, "upper_mark_eV": -0.7}, "C 2p": {"electrons_per_atom": 2.9, "centre_eV": -3.71, "lower_mark_eV": -8.2, "upper_mark_eV": -1.1}}, "states_at_the_fermi_level_per_eV_per_atom": 0.66, "mean_states_per_eV_per_atom_in_ranges_from_the_fermi_level": {"−1.5 to 0 eV": 0.73, "−0.3 to 0 eV": 0.64, "0 to 0.3 eV": 0.77, "0 to 1.5 eV": 1.05}, "shares_at_the_fermi_level_percent": {"La 5d": 74, "La 4f": 8, "Sn 5p": 7, "C 2p": 3, "the rest": 8}, "states_at_the_fermi_level_per_eV_per_atom_of_its_element": {"La 5d": 0.8, "La 4f": 0.088, "Sn 5s": 0.011, "Sn 5p": 0.23, "C 2p": 0.1}}, "structure": {"cell": {"a": 6.322, "b": 7.106, "c": 7.367, "alpha": 61.43, "beta": 85.17, "gamma": 84.68}, "sites": [["La", "2i", 0.1744, 0.1431, 0.1266], ["La", "2i", 0.2806, 0.1963, 0.5938], ["La", "2i", 0.3236, 0.6593, 0.1187], ["Sn", "2i", 0.2236, 0.6604, 0.653], ["C", "2i", 0.4565, 0.0388, 0.9034]], "relaxed_in": "r²SCAN", "starting_structure": "a calculated one from the Alexandria database"}, "ground_state": {"method": "r²SCAN", "program": "our DFT code", "energy_above_hull_meV_per_atom": 64, "magnetic_order": "none"}, "notes_on_the_results": {"notes": ["Within 1.5 eV of the Fermi level the density of states, per eV and atom and averaged over about 0.1 eV, is highest (1.85) at the upper end of that range. Within 1.5 eV of the Fermi level it is lowest (0.53) at −0.95 eV.", "The remaining notes are on the crystal's structure and ground state.", "The crystal lies 64 meV per atom above another structure of this formula, one from the Materials Project in space group Pm-3m."]}, "run_times": {"this_property": ["Our DFT code, r²SCAN single point with density of states (10 atoms, 6×6×6 k-mesh, 1,210-point k-mesh for the density of states): 51 s on 16 vCPUs (AMD EPYC)."]}}